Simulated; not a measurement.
{"material": "amorphous Sc₂Si₂O₇ on monolayer MoS₂", "family": "amorphous insulators on monolayer channels", "design": {"channel": "MoS2", "host": "Si", "guest": "Sc", "share": 0.5, "nitrogen": 0}, "what": "one cell of amorphous Sc₂Si₂O₇", "formula": "Sc20O70Si20", "method": "Quenched from the melt with the learned potential PET-MAD, which also gave the vibrations, and relaxed with its cell in r²SCAN (our DFT code). The gap with vibrations is from one snapshot, so its difference from the gap at rest is noisy. A gap is at Γ. It passes over one filled level for every 20 anions, and up to as many empty ones that are spread over fewer than ten atoms. The optical permittivity is from r²SCAN in VASP.", "check_against_measurements": {"summary": "This method failed its check, against 20 barriers for holes by photoemission on MoS₂ and WS₂ of one or more layers. A change of insulator was 1.31 eV off (root mean square), where 0.5 was allowed and predicting no change gives 1.28. The values were 1.0 eV off, and the worst, one each of TiO₂ and ZnO, 2.5 eV. Three changes of channel on silica were 0.95 eV off, against 0.57. Six conduction edges by internal photoemission were from 0.4 eV too low to 1.4 eV too high. These figures are from before hydrogen was tethered to the anions in the melt. The channel's gap, which the barrier for electrons subtracts, is unchecked, as are the density, the permittivity and the bonds.", "properties": {}}, "caveats": ["By our own rule, a cell is partly crystallised if its cations' strongest Bragg peak is over half a perfect crystal's. Glassy ones have 0.15 to 0.4 of it, and some lie between.", "The hybrid's gaps of these glasses can miss those of real films by about 2 eV either way. Silica's is 9.9 eV against a measured 8.9 (Afanas'ev and Stesmans, 2000)."], "quench_ps": 14.1, "partly_crystallised": false, "density_g_cm3": 2.669, "optical_permittivity_zz": 2.811, "gap_ev": {"r2scan": 4.532, "hse06": 5.86, "dielectric_dependent_pbe0": 7.501, "dielectric_dependent_pbe0_with_vibrations": 7.101}, "cations": {"Sc": {"anions_around": 5.65, "median_bond_angstrom": 2.113}, "Si": {"anions_around": 4.05, "median_bond_angstrom": 1.633}}, "largest_force_left_ev_angstrom": 0.052, "structure_from_learned_potential": {"lattice_angstrom": [[11.821, 0.0, 0.0], [0.0, 11.821, 0.0], [0.0, 0.0, 11.821]], "sites_fractional": [["O", 0.536, 0.486, 0.8809], ["Sc", 0.4928, 0.5102, 0.506], ["O", 0.0814, 0.3594, 0.2596], ["O", 0.8411, 0.8711, 0.8048], ["Sc", 0.0151, 0.811, 0.4763], ["O", 0.5333, 0.9137, 0.7035], ["Sc", 0.9541, 0.5485, 0.9663], ["O", 0.3606, 0.0232, 0.3464], ["O", 0.0642, 0.2102, 0.0835], ["Si", 0.1765, 0.8721, 0.2186], ["O", 0.8667, 0.1174, 0.1715], ["Si", 0.5145, 0.8584, 0.8356], ["O", 0.4908, 0.5017, 0.6742], ["Si", 0.1875, 0.4059, 0.8552], ["O", 0.71, 0.5041, 0.7267], ["O", 0.2692, 0.6468, 0.6781], ["O", 0.4832, 0.1259, 0.7304], ["Si", 0.8425, 0.544, 0.7308], ["Sc", 0.7733, 0.8664, 0.9581], ["O", 0.1138, 0.5524, 0.1599], ["O", 0.2564, 0.2166, 0.271], ["Sc", 0.2048, 0.621, 0.0418], ["Sc", 0.4229, 0.5135, 0.2478], ["O", 0.4635, 0.7374, 0.7843], ["Si", 0.0175, 0.4708, 0.2076], ["O", 0.3114, 0.7665, 0.511], ["O", 0.204, 0.0847, 0.7387], ["O", 0.161, 0.2744, 0.8966], ["Sc", 0.2792, 0.924, 0.4478], ["Si", 0.251, 0.6428, 0.5368], ["O", 0.0099, 0.2414, 0.6978], ["O", 0.7441, 0.239, 0.0226], ["Si", 0.5515, 0.7414, 0.3971], ["O", 0.5072, 0.2378, 0.9208], ["O", 0.6608, 0.9678, 0.2528], ["Si", 0.0026, 0.767, 0.0594], ["O", 0.5499, 0.4424, 0.3508], ["Si", 0.2157, 0.3391, 0.2355], ["O", 0.0184, 0.9807, 0.7279], ["Si", 0.6349, 0.4169, 0.2375], ["O", 0.8727, 0.595, 0.6091], ["Sc", 0.8643, 0.2763, 0.1395], ["Si", 0.4123, 0.7496, 0.1901], ["O", 0.7475, 0.7942, 0.1246], ["O", 0.1187, 0.7767, 0.1359], ["O", 0.4536, 0.6827, 0.308], ["O", 0.2784, 0.6661, 0.8991], ["Si", 0.9285, 0.8693, 0.7025], ["Si", 0.1506, 0.9718, 0.6824], ["O", 0.9332, 0.5164, 0.3047], ["O", 0.1494, 0.4154, 0.7251], ["O", 0.2916, 0.1454, 0.0274], ["O", 0.6644, 0.751, 0.3153], ["Sc", 0.4561, 0.3762, 0.9845], ["O", 0.3662, 0.6375, 0.1245], ["O", 0.9201, 0.6654, 0.1011], ["O", 0.2435, 0.3465, 0.0939], ["O", 0.1187, 0.6507, 0.5015], ["O", 0.9016, 0.1165, 0.9192], ["O", 0.143, 0.9451, 0.5499], ["O", 0.5062, 0.8652, 0.4197], ["O", 0.5949, 0.3184, 0.7332], ["O", 0.9383, 0.4302, 0.0984], ["Sc", 0.0388, 0.1334, 0.8168], ["O", 0.2915, 0.4376, 0.2873], ["O", 0.5229, 0.8191, 0.1523], ["Sc", 0.9683, 0.5584, 0.4762], ["Si", 0.1857, 0.2356, 0.0293], ["Sc", 0.8222, 0.6542, 0.2508], ["O", 0.9159, 0.7156, 0.3836], ["O", 0.8971, 0.8812, 0.5709], ["O", 0.5596, 0.0727, 0.5246], ["O", 0.9431, 0.8857, 0.0411], ["O", 0.6908, 0.1432, 0.8236], ["O", 0.5658, 0.6555, 0.4983], ["Sc", 0.3701, 0.8179, 0.6639], ["Si", 0.0234, 0.3729, 0.6732], ["Sc", 0.3899, 0.5848, 0.805], ["Si", 0.4922, 0.0291, 0.6323], ["O", 0.1171, 0.4969, 0.9298], ["O", 0.7082, 0.2999, 0.2317], ["O", 0.1185, 0.0338, 0.9402], ["O", 0.8557, 0.6101, 0.8511], ["O", 0.1564, 0.9967, 0.1716], ["O", 0.3122, 0.8402, 0.2059], ["O", 0.7177, 0.0255, 0.0109], ["O", 0.7109, 0.5286, 0.2229], ["O", 0.5129, 0.1241, 0.2136], ["Sc", 0.5291, 0.0257, 0.366], ["Sc", 0.3409, 0.0994, 0.1991], ["Sc", 0.0082, 0.0485, 0.0763], ["Si", 0.7673, 0.1328, 0.9374], ["O", 0.0156, 0.4159, 0.5459], ["O", 0.6214, 0.834, 0.9092], ["O", 0.06, 0.7043, 0.9494], ["O", 0.3215, 0.4311, 0.8779], ["O", 0.0212, 0.7656, 0.7026], ["O", 0.4119, 0.9309, 0.8898], ["Sc", 0.1485, 0.7179, 0.7947], ["Sc", 0.6786, 0.1178, 0.1595], ["O", 0.2229, 0.8705, 0.7506], ["O", 0.5257, 0.4186, 0.1411], ["Sc", 0.2764, 0.0326, 0.889], ["Si", 0.5692, 0.2041, 0.8036], ["Si", 0.5902, 0.4527, 0.7572], ["Si", 0.651, 0.8398, 0.2052], ["O", 0.3339, 0.5475, 0.4865], ["O", 0.1427, 0.8584, 0.3496], ["O", 0.3677, 0.978, 0.5943], ["O", 0.9294, 0.4366, 0.757]]}, "structure_after_r2scan": {"lattice_angstrom": [[11.433, 0.192, 0.055], [0.192, 12.273, 0.088], [0.055, 0.088, 11.448]], "sites_fractional": [["O", 0.5382, 0.4572, 0.8811], ["Sc", 0.5105, 0.5304, 0.5041], ["O", 0.0979, 0.3939, 0.2438], ["O", 0.8394, 0.8428, 0.8226], ["Sc", 0.012, 0.7995, 0.4932], ["O", 0.5305, 0.9014, 0.7326], ["Sc", 0.9613, 0.5614, 0.9551], ["O", 0.3483, 0.0567, 0.3683], ["O", 0.0456, 0.2241, 0.093], ["Si", 0.1618, 0.8787, 0.2252], ["O", 0.8602, 0.1305, 0.1845], ["Si", 0.5055, 0.8374, 0.8631], ["O", 0.505, 0.486, 0.6666], ["Si", 0.1838, 0.3971, 0.8238], ["O", 0.7198, 0.4265, 0.7244], ["O", 0.2958, 0.6202, 0.66], ["O", 0.4464, 0.0977, 0.7744], ["Si", 0.8446, 0.4889, 0.7126], ["Sc", 0.7727, 0.8592, 0.981], ["O", 0.0814, 0.565, 0.1064], ["O", 0.3121, 0.3045, 0.2751], ["Sc", 0.2255, 0.639, 0.0592], ["Sc", 0.4271, 0.5496, 0.25], ["O", 0.4669, 0.7228, 0.8014], ["Si", 0.0069, 0.4811, 0.1833], ["O", 0.3052, 0.76, 0.4999], ["O", 0.2122, 0.0416, 0.7583], ["O", 0.1476, 0.2765, 0.8811], ["Sc", 0.278, 0.9236, 0.4473], ["Si", 0.2608, 0.6352, 0.518], ["O", 0.0383, 0.2099, 0.6536], ["O", 0.7345, 0.2285, 0.019], ["Si", 0.5405, 0.7665, 0.4204], ["O", 0.4885, 0.2282, 0.9446], ["O", 0.6686, 0.9907, 0.2925], ["Si", 0.0083, 0.7791, 0.0438], ["O", 0.5648, 0.4724, 0.3512], ["Si", 0.2307, 0.3817, 0.1957], ["O", 0.0276, 0.9461, 0.7562], ["Si", 0.6432, 0.4496, 0.2253], ["O", 0.8522, 0.5507, 0.5881], ["Sc", 0.8646, 0.284, 0.1215], ["Si", 0.4207, 0.7866, 0.2026], ["O", 0.7623, 0.8256, 0.164], ["O", 0.1216, 0.7804, 0.1369], ["O", 0.4617, 0.7087, 0.3175], ["O", 0.2847, 0.6331, 0.9032], ["Si", 0.929, 0.8514, 0.7161], ["Si", 0.163, 0.9325, 0.6993], ["O", 0.9269, 0.5298, 0.2859], ["O", 0.1697, 0.3808, 0.6849], ["O", 0.2931, 0.1457, 0.0568], ["O", 0.6666, 0.7769, 0.3537], ["Sc", 0.4331, 0.3721, 0.9943], ["O", 0.3857, 0.686, 0.1241], ["O", 0.9023, 0.6964, 0.0721], ["O", 0.237, 0.337, 0.0619], ["O", 0.1227, 0.6321, 0.4972], ["O", 0.8976, 0.1134, 0.905], ["O", 0.1419, 0.9286, 0.561], ["O", 0.4845, 0.8863, 0.4321], ["O", 0.5504, 0.2877, 0.7316], ["O", 0.9253, 0.4355, 0.0787], ["Sc", 0.0444, 0.1216, 0.7947], ["O", 0.2862, 0.5028, 0.1741], ["O", 0.5312, 0.8619, 0.1805], ["Sc", 0.9708, 0.5449, 0.462], ["Si", 0.1671, 0.2178, 0.0155], ["Sc", 0.8225, 0.6747, 0.249], ["O", 0.9154, 0.7104, 0.391], ["O", 0.8899, 0.8803, 0.5848], ["O", 0.5496, 0.072, 0.5664], ["O", 0.9554, 0.9003, 0.0312], ["O", 0.6694, 0.1267, 0.8272], ["O", 0.5364, 0.6897, 0.5345], ["Sc", 0.3926, 0.7894, 0.6535], ["Si", 0.0433, 0.34, 0.6312], ["Sc", 0.4054, 0.5661, 0.8043], ["Si", 0.4761, 0.0115, 0.6642], ["O", 0.1047, 0.5055, 0.8588], ["O", 0.7257, 0.341, 0.2211], ["O", 0.1283, 0.0914, 0.9548], ["O", 0.8549, 0.5627, 0.8273], ["O", 0.1237, 0.9959, 0.1786], ["O", 0.3075, 0.8649, 0.2304], ["O", 0.7214, 0.022, 0.0226], ["O", 0.7009, 0.5668, 0.2066], ["O", 0.5244, 0.1503, 0.2477], ["Sc", 0.5241, 0.0471, 0.3972], ["Sc", 0.354, 0.1543, 0.2292], ["Sc", 0.9936, 0.0592, 0.082], ["Si", 0.7602, 0.1234, 0.9356], ["O", 0.0279, 0.3959, 0.505], ["O", 0.615, 0.8181, 0.9433], ["O", 0.0726, 0.7156, 0.9364], ["O", 0.3204, 0.4182, 0.8572], ["O", 0.0191, 0.745, 0.6902], ["O", 0.3985, 0.9086, 0.9237], ["Sc", 0.152, 0.6748, 0.7819], ["Sc", 0.6868, 0.1217, 0.1715], ["O", 0.2345, 0.8224, 0.7452], ["O", 0.523, 0.4439, 0.1403], ["Sc", 0.306, 0.045, 0.9084], ["Si", 0.5413, 0.1868, 0.8216], ["Si", 0.5868, 0.4116, 0.755], ["Si", 0.6594, 0.8693, 0.2451], ["O", 0.3482, 0.5539, 0.44], ["O", 0.1272, 0.8579, 0.3584], ["O", 0.3624, 0.9545, 0.6099], ["O", 0.9422, 0.3898, 0.7211]]}, "run_times": ["r²SCAN and HSE06 on the channel in our DFT code, 2 runs (3 to 12 atoms): 8 to 30 s each on 16 vCPUs (AMD EPYC, Intel Xeon).", "melt, quench and vibrations of the glass with PET-MAD, 6 runs (110 atoms): 1,724 to 2,504 s each on 4 vCPUs (AMD EPYC).", "r²SCAN relaxation of the glass in our DFT code, 6 runs (110 atoms): 144 to 370 s each on 16 vCPUs (AMD EPYC, Intel Xeon).", "levels of the glass in our DFT code, once with HSE06 and twice with dielectric-dependent PBE0, 6 runs (110 atoms): 204 to 1,012 s each on 16 vCPUs (AMD EPYC).", "melt and quench of the film with PET-MAD, 16 runs (133 atoms): 1,835 to 2,863 s each on 4 vCPUs (AMD EPYC).", "relaxation of the sheet on the film with PET-MAD and D3, 16 runs (169 atoms): 465 to 629 s each on 4 vCPUs (AMD EPYC).", "r²SCAN+rVV10 relaxation of the stack in our DFT code, 16 runs (169 atoms): 57 to 307 s each on 16 vCPUs (AMD EPYC, Intel Xeon)."]}